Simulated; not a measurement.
{"formula": "HgZnSe2", "space_group": "Pna2_1", "property": "electronic permittivity and Born charges", "method": {"name": "HSE06 perturbation theory, with the ions held, on the structure from r²SCAN+rVV10", "program": "dft", "known_error": "In our tests of HSE06 on 19 crystals without moments, the electronic permittivity was typically 2% from the measured one, and at worst 35% too low."}, "notes": ["The structure's stability wasn't tested in HSE06.", "The values leave out spin–orbit coupling.", "The remaining notes are on the crystal's structure and ground state.", "Without spin–orbit coupling, a narrow gap in r²SCAN+rVV10 of a compound of Sb, Te, Hg or Tl can be too wide as well as too narrow."], "caution": "Some of these results are doubtful; see the notes after them.", "values": {"electronic_permittivity": null, "refractive_index": null, "principal_refractive_indices": null, "birefringence": null, "reflectance_below_the_gap": null, "electronic_polarisability_Å3_per_formula_unit": null, "electronic_permittivity_tensor": null, "born_charges_e": null}, "structure": {"cell": {"a": 7.162, "b": 8.323, "c": 6.83}, "sites": [["Hg", "4a", 0.0875, 0.1241, 0], ["Zn", "4a", 0.0788, 0.6255, 0.0027], ["Se", "4a", 0.0678, 0.6113, 0.6452], ["Se", "4a", 0.0963, 0.1387, 0.6113]], "relaxed_in": "r²SCAN+rVV10", "starting_structure": "a calculated one from the Alexandria database"}, "ground_state": {"method": "r²SCAN+rVV10", "program": "dft", "energy_above_hull_meV_per_atom": 20, "magnetic_order": "none"}, "notes_on_the_results": {"notes": ["The numbers that follow are only as calculated, and are too unsure to count as results. The response to a field didn't converge with the k-points of our usual mesh, and no finer one was run.", "Electronic permittivity ε∞, with the ions held: 7.13 along a, 7.21 along b and 7.35 along c, with a mean of 7.23. Well below the gap and above the vibrations, the mean gives a refractive index of 2.689, and the birefringence is 0.041.", "Born charges in e, as means over directions: Hg +2.66, Zn +2.10, Se1 −2.39, Se2 −2.36.", "Where the gap without exact exchange is narrow or closed, as it is here, HSE06's electronic permittivity can be far off."]}, "run_times": {"this_property": ["HSE06 single point (16 atoms, 24 k-points): 89 s on 16 vCPUs (Intel Xeon).", "HSE06 DFPT permittivity and Born charges with their ground state (16 atoms, 24 k-points): 27 min on 32 vCPUs (AMD EPYC).", "Together these used 15 vCPU-hours."]}}